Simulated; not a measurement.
{"formula": "LiAg2F4", "space_group": "Fddd", "property": "magnetocrystalline anisotropy and orbital moments", "method": {"name": "r²SCAN with spin–orbit coupling, by second variation with a local stand-in for r²SCAN's exchange–correlation kernel in the spins' response", "program": "dft", "known_error": "On 20 ferromagnetic metals in our tests, given their measured structures and orders, it had the measured easy direction for 15 and the anisotropy constant within a factor of two for 10, but another order can reverse its sign."}, "notes": ["These values belong to the calculated collinear order, which may well not be the real one, and another order would have others.", "The finest k-mesh has 1,960 points, with 109 empty bands and a smearing of 0.1 eV.", "The remaining notes are on the crystal's structure and ground state.", "Without a U, r²SCAN can turn an insulating oxide or halide with moments into a metal.", "r²SCAN can give a metal moments that are too large, or that the real one lacks, and can choose the wrong order."], "caution": "Some of these results are doubtful; see the notes after them.", "structure": {"origin_choice": 2, "cell": {"a": 6.186, "b": 9.836, "c": 12.27}, "sites": [["Li", "8a", 0.125, 0.125, 0.125], ["Ag", "16f", 0.125, 0.4684, 0.125], ["F", "32h", 0.0476, 0.2597, 0.4528]], "relaxed_in": "r²SCAN", "starting_structure": "a calculated one from the Materials Project"}, "values": {"anisotropy_constant_MJ_per_m3": null}, "ground_state": {"method": "r²SCAN", "program": "dft", "energy_above_hull_meV_per_atom": 42, "magnetic_order": "ferromagnetic", "kind_of_order_is_decided_in_this_method": false}, "notes_on_the_results": {"notes": ["None of the figures below is given as a value, since it is an oxide or a halide that comes out as a metal, which is often false and then spoils the anisotropy.", "Spin–orbit coupling is added to the collinear state by second variation. In r²SCAN the spin moments within atomic spheres are Ag 0.31, F 0.09 μB. The net spin moment gives μ₀M = 0.12 T.", "The easiest direction comes out as c. Spins along a cost 0.106 meV per magnetic atom more, and along b, the hardest, 0.708. The barrier between the first two is K = 0.363 MJ/m³, to within about 0.006 from the k-points and their smearing.", "Orbital moments within atomic spheres, in second variation, with the spins along c and then along a, and positive where parallel to the atom's spin: Ag 0.032 and 0.050; F −0.001 and −0.003 μB.", "The remaining notes are on the crystal's structure and ground state.", "The magnetic order is undecided, since the lowest states are too close to rank with confidence.", "The gap depends on the order: in r²SCAN and on the same k-points, another state, with opposed spins and no net moment, has a gap of 0.32 eV."]}, "run_times": {"this_property": ["r²SCAN single point with force-theorem magnetic anisotropy, 2 runs (14 atoms, 245 k-points, spin-polarised): 51 s and 3.3 min (1,960-point k-mesh for the non-self-consistent bands) on 16 vCPUs (Intel Xeon).", "pymatgen, Ewald sums of magnetic dipoles: 2 s on 4 vCPUs (Intel Xeon).", "Together these used 66 vCPU-minutes."]}}